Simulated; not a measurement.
{"formula": "CdSeO4·H2O", "space_group": "P2_1/c", "property": "phonon spectrum", "method": {"name": "harmonic phonons by finite displacements in r²SCAN", "program": "The DFT code for the forces and phonopy 4.13 for the interpolation, with our own scripts for the force constants and sums", "known_error": "In our tests of r²SCAN on insulators without moments, the highest optical frequency at Γ, without any longitudinal shift, was typically 1.3% from the measured one (91 crystals) and the entropy at 298 K 1.2% (62), with nine in ten within about 6 and 4%, but one soft polar mode was 30% too low."}, "notes": ["The force constants are from frozen waves at 8 distinct wavevectors, on a superlattice that is at least 15 Å across.", "The LO–TO splitting is from Born charges and ε∞ found by perturbation theory with r²SCAN.", "The optical frequencies at Γ are without the shift of the longitudinal modes.", "The sums over the modes are given whether or not the crystal survives to each temperature, and leave out anharmonicity and thermal expansion.", "An instability between the calculated wavevectors could be missed, as could a weak one to a uniform strain.", "The Debye temperature is that of a Debye spectrum with the same mean frequency, and can lie far from the usual one, which rests on the sound waves.", "The dispersion's lines are in the reciprocal axes of the conventional cell, and run from Γ up to the wave that doubles the primitive cell. A point with * is interpolated, which is least sure for the lowest branches, and can make a real mode imaginary. At ζ = 0 the longitudinal modes have their shift for that direction. Only the lowest and the highest modes are listed, and … stands for the rest.", "Wavevectors q are in the reciprocal axes of the conventional cell.", "The remaining notes are on the crystal's structure and ground state.", "The gap in r²SCAN is typically 20 to 30% too narrow, by our tests."], "structure": {"cell": {"a": 7.69, "b": 7.693, "c": 8.229, "beta": 120.88}, "sites": [["Cd", "4e", 0.208, 0.237, 0.2586], ["H", "4e", 0.1998, -0.0119, 0.5156], ["H", "4e", 0.4159, 0.0703, 0.6157], ["Se", "4e", 0.2627, 0.6161, 0.5174], ["O", "4e", 0.1092, 0.7246, 1.0012], ["O", "4e", 0.1174, 0.0105, 0.8358], ["O", "4e", 0.2704, 0.101, 0.5406], ["O", "4e", 0.343, 0.5065, 0.7169], ["O", "4e", 0.4576, 0.6958, 0.5142]], "relaxed_in": "r²SCAN", "starting_structure": "a measured one from the Crystallography Open Database"}, "values": {"has_imaginary_modes": false, "highest_frequency_cm-1": 3358, "optical_frequencies_at_gamma_cm-1": [53, 63, 63, 64, 69, 73, 76, 85, 86, 95, 97, 102, 107, 110, 113, 116, 122, 129, 129, 131, 145, 147, 162, 164, 167, 176, 185, 192, 192, 219, 225, 226, 242, 246, 253, 256, 262, 263, 268, 268, 273, 286, 294, 295, 296, 307, 313, 317, 327, 378, 379, 391, 394, 400, 403, 403, 412, 414, 425, 431, 442, 463, 468, 482, 485, 647, 649, 658, 665, 810, 811, 820, 826, 829, 830, 832, 833, 847, 848, 851, 852, 868, 868, 872, 876, 892, 897, 898, 907, 924, 935, 949, 971, 1653, 1657, 1661, 1662, 3259, 3264, 3269, 3276, 3308, 3313, 3316, 3322], "highest_longitudinal_frequency_at_gamma_cm-1": 3358, "frequencies_at_zone_boundary_cm-1": {"q = (1/2, 0, 0)": [31, 35, 49, 51, 56, 60, 61, 73, 79, 81, 91, 91, 98, 99, 103, 107, 114, 118, 122, 124, 125, 128, 136, 144, 148, 157, 160, 161, 185, 198, 202, 203, 204, 224, 226, 233, 252, 252, 253, 255, 261, 265, 266, 275, 284, 293, 295, 298, 314, 316, 317, 321, 377, 383, 386, 396, 401, 405, 411, 413, 418, 423, 430, 435, 462, 485, 492, 496, 651, 658, 658, 662, 810, 816, 820, 824, 825, 831, 837, 838, 838, 843, 853, 855, 867, 874, 880, 884, 890, 901, 902, 919, 930, 937, 950, 974, 1652, 1653, 1662, 1668, 3260, 3266, 3267, 3302, 3310, 3317, 3319, 3324], "q = (1/2, 1/2, 0)": [38, 38, 49, 49, 53, 53, 74, 74, 78, 78, 95, 95, 96, 96, 99, 99, 113, 113, 119, 119, 127, 127, 145, 145, 157, 157, 169, 169, 187, 187, 207, 207, 219, 219, 227, 227, 247, 247, 249, 249, 262, 262, 272, 272, 284, 284, 298, 298, 313, 313, 318, 318, 380, 380, 392, 392, 401, 401, 409, 409, 421, 421, 434, 434, 475, 475, 492, 492, 652, 652, 660, 660, 817, 817, 822, 822, 829, 829, 834, 834, 840, 840, 855, 855, 865, 865, 887, 887, 892, 892, 923, 923, 924, 924, 962, 962, 1652, 1652, 1666, 1666, 3262, 3262, 3277, 3277, 3315, 3315, 3333, 3333], "q = (0, 1/2, 1/2)": [39, 39, 60, 60, 63, 63, 78, 78, 78, 78, 86, 86, 97, 97, 105, 105, 111, 111, 116, 116, 135, 135, 136, 136, 149, 149, 165, 165, 197, 197, 199, 199, 216, 216, 229, 229, 246, 246, 251, 251, 265, 265, 267, 267, 290, 290, 293, 293, 313, 313, 322, 322, 377, 377, 391, 391, 403, 403, 407, 407, 419, 419, 439, 439, 475, 475, 490, 490, 646, 646, 658, 658, 818, 818, 820, 820, 828, 828, 839, 839, 839, 839, 863, 863, 873, 873, 875, 875, 900, 900, 912, 912, 936, 936, 959, 959, 1660, 1660, 1660, 1660, 3265, 3265, 3271, 3271, 3313, 3313, 3339, 3339], "q = (0, 1/2, 0)": [40, 40, 46, 46, 58, 58, 70, 70, 79, 79, 85, 85, 96, 96, 100, 100, 119, 119, 125, 125, 128, 128, 140, 140, 146, 146, 162, 162, 194, 194, 212, 212, 216, 216, 225, 225, 249, 249, 255, 255, 268, 268, 270, 270, 286, 286, 298, 298, 312, 312, 319, 319, 383, 383, 395, 395, 399, 399, 410, 410, 419, 419, 444, 444, 465, 465, 485, 485, 649, 649, 662, 662, 814, 814, 821, 821, 827, 827, 841, 841, 851, 851, 859, 859, 869, 869, 880, 880, 894, 894, 908, 908, 929, 929, 961, 961, 1659, 1659, 1662, 1662, 3262, 3262, 3269, 3269, 3311, 3311, 3344, 3344], "q = (1/2, 0, 1/2)": [42, 42, 52, 52, 62, 62, 67, 67, 78, 78, 79, 79, 90, 90, 102, 102, 113, 113, 124, 124, 129, 129, 138, 138, 145, 145, 160, 160, 200, 200, 204, 204, 213, 213, 232, 232, 250, 250, 257, 257, 264, 264, 275, 275, 291, 291, 296, 296, 314, 314, 317, 317, 384, 384, 394, 394, 402, 402, 410, 410, 419, 419, 435, 435, 470, 470, 483, 483, 654, 654, 664, 664, 811, 811, 829, 829, 829, 829, 834, 834, 851, 851, 859, 859, 861, 861, 874, 874, 891, 891, 917, 917, 933, 933, 964, 964, 1651, 1651, 1666, 1666, 3260, 3260, 3276, 3276, 3310, 3310, 3318, 3318], "q = (0, 0, 1/2)": [49, 49, 53, 53, 59, 59, 73, 73, 79, 79, 86, 86, 90, 90, 98, 98, 119, 119, 121, 121, 131, 131, 135, 135, 157, 157, 165, 165, 188, 188, 194, 194, 221, 221, 228, 228, 249, 249, 254, 254, 267, 267, 272, 272, 291, 291, 298, 298, 309, 309, 324, 324, 378, 378, 390, 390, 402, 402, 411, 411, 418, 418, 438, 438, 479, 479, 487, 487, 646, 646, 660, 660, 810, 810, 825, 825, 829, 829, 838, 838, 842, 842, 865, 865, 872, 872, 879, 879, 896, 896, 906, 906, 941, 941, 963, 963, 1657, 1657, 1661, 1661, 3262, 3262, 3286, 3286, 3313, 3313, 3319, 3319], "q = (1/2, 1/2, 1/2)": [50, 50, 51, 51, 69, 69, 71, 71, 73, 73, 84, 84, 96, 96, 98, 98, 113, 113, 124, 124, 132, 132, 139, 139, 162, 162, 163, 163, 184, 184, 190, 190, 226, 226, 230, 230, 250, 250, 253, 253, 265, 265, 271, 271, 290, 290, 294, 294, 314, 314, 317, 317, 382, 382, 391, 391, 405, 405, 408, 408, 425, 425, 435, 435, 468, 468, 485, 485, 654, 654, 663, 663, 817, 817, 822, 822, 831, 831, 838, 838, 850, 850, 860, 860, 867, 867, 872, 872, 895, 895, 912, 912, 932, 932, 960, 960, 1652, 1652, 1666, 1666, 3262, 3262, 3271, 3271, 3315, 3315, 3328, 3328]}, "dispersion_cm-1": {"(ζ, 0, 0)": {"ζ = 0": [0, 0, 0, 53, 63, 64, 68, 69, 73, 76, 85, 86, 95, 97, 102, 107, 110, "…", 3308, 3311, 3313, 3316, 3329], "ζ = 1/4*": [20, 22, 49, 57, 60, 63, 65, 71, 73, 80, 83, 90, 92, 93, 100, "…", 3304, 3311, 3316, 3317, 3327], "ζ = 1/2": [31, 35, 49, 51, 56, 60, 61, 73, 79, 81, 91, 91, 98, 99, 103, "…", 3302, 3310, 3317, 3319, 3324]}, "(0, ζ, 0)": {"ζ = 0": [0, 0, 0, 53, 63, 63, 64, 69, 73, 77, 85, 86, 95, 97, 107, 107, 110, "…", 3276, 3308, 3313, 3322, 3358], "ζ = 1/4*": [19, 27, 40, 53, 57, 61, 66, 72, 75, 77, 85, 87, 95, 95, 101, "…", 3274, 3310, 3311, 3331, 3355], "ζ = 1/2": [40, 40, 46, 46, 58, 58, 70, 70, 79, 79, 85, 85, 96, 96, 100, 100, 119, 119, 125, 125, 128, 128, 140, 140, 146, 146, 162, 162, 194, 194, "…", 1662, 1662, 3262, 3262, 3269, 3269, 3311, 3311, 3344, 3344]}, "(0, 0, ζ)": {"ζ = 0": [0, 0, 0, 53, 63, 64, 64, 69, 73, 76, 85, 86, 97, 102, 105, 107, 110, "…", 3302, 3308, 3313, 3316, 3322], "ζ = 1/4*": [28, 29, 43, 59, 61, 61, 69, 70, 72, 79, 80, 90, 93, 93, 104, "…", 3297, 3311, 3313, 3317, 3321], "ζ = 1/2": [49, 49, 53, 53, 59, 59, 73, 73, 79, 79, 86, 86, 90, 90, 98, 98, 119, 119, 121, 121, 131, 131, 135, 135, 157, 157, 165, 165, 188, 188, "…", 1661, 1661, 3262, 3262, 3286, 3286, 3313, 3313, 3319, 3319]}}, "density_of_states": {"bin_width_cm-1": 200, "percent_of_modes": [29, 24, 11, 4, 22, 0, 0, 0, 4, 0, 0, 0, 0, 0, 0, 0, 7]}, "mean_frequency_cm-1": 670, "mean_frequency_by_element_cm-1": {"Cd": 115, "H": 1695, "Se": 333, "O": 438}, "debye_temperature_of_the_mean_frequency_K": 1285, "widest_gap_cm-1": 1591, "branch_groups": [{"branches": 44, "range_cm-1": [0, 277], "kinetic_energy_percent": {"O": 56, "Cd": 26, "Se": 16}}, {"branches": 4, "range_cm-1": [283, 300], "kinetic_energy_percent": {"O": 86}}, {"branches": 4, "range_cm-1": [307, 328], "kinetic_energy_percent": {"O": 93}}, {"branches": 12, "range_cm-1": [376, 445], "kinetic_energy_percent": {"O": 84, "Se": 14}}, {"branches": 4, "range_cm-1": [462, 503], "kinetic_energy_percent": {"O": 83, "Se": 14}}, {"branches": 4, "range_cm-1": [646, 666], "kinetic_energy_percent": {"H": 92}}, {"branches": 24, "range_cm-1": [810, 974], "kinetic_energy_percent": {"O": 58, "H": 32, "Se": 10}}, {"branches": 4, "range_cm-1": [1651, 1668], "kinetic_energy_percent": {"H": 93}}, {"branches": 8, "range_cm-1": [3259, 3358], "kinetic_energy_percent": {"H": 94}}], "zero_point_energy_meV_per_atom": 124.6, "vibrational_free_energy_meV_per_atom": {"50 K": 124, "100 K": 122, "200 K": 112, "298 K": 96, "600 K": 16, "1000 K": -139}, "vibrational_entropy_J_per_K_mol_atoms": {"50 K": 2.1, "100 K": 6.0, "200 K": 13.1, "298 K": 18.8, "600 K": 31.5, "1000 K": 42.3}, "isochoric_heat_capacity_J_per_K_mol_atoms": {"50 K": 3.7, "100 K": 7.7, "200 K": 12.7, "298 K": 15.8, "600 K": 20.2, "1000 K": 22.2}, "isochoric_specific_heat_at_298_K_J_per_g_K": 0.52, "mean_on_site_force_constant_N_per_m": {"Cd": 131, "H": 247, "Se": 935, "O": 317}, "rms_displacement_along_one_axis_at_298_K_Å": {"Cd": 0.115, "H": 0.167, "Se": 0.099, "O": 0.128}, "rms_displacement_along_one_axis_at_0_K_Å": {"Cd": 0.043, "H": 0.132, "Se": 0.039, "O": 0.066}, "rms_displacement_by_axis_at_298_K_Å": {"Cd": {"a": 0.12, "b": 0.117, "c": 0.12}, "H": {"a": 0.161, "b": 0.165, "c": 0.183}, "Se": {"a": 0.101, "b": 0.094, "c": 0.115}, "O": {"a": 0.129, "b": 0.128, "c": 0.142}}}, "ground_state": {"method": "r²SCAN", "program": "dft", "energy_above_hull_meV_per_atom": 0, "magnetic_order": "none"}, "notes_on_the_results": {"notes": ["The zone's boundary is listed only where a wave doubles the cell. The softest mode there has 50% of its kinetic energy on Cd, 25% on Se and 24% on O, and moves the atoms mostly along b."]}, "run_times": {"this_property": ["r²SCAN single point, 247 runs: from 11 s (36 atoms, 48 k-points) to 2.0 min (72 atoms, 24 k-points) on 16 vCPUs, summing to 3.3 h.", "r²SCAN DFPT permittivity and Born charges with their ground state (36 atoms, 3×3×3 k-mesh, further k-points of its own for the field's response): 65 s on 16 vCPUs (Intel Xeon).", "phonopy, phonon spectrum and thermal properties from given force constants (36 atoms): 31 s on 4 vCPUs (Intel Xeon).", "phonopy, phonon density of states from given force constants (36 atoms): 9 s on 4 vCPUs (Intel Xeon).", "phonopy, phonon dispersion from given force constants (36 atoms): 2 s on 4 vCPUs (Intel Xeon).", "Together these used 54 vCPU-hours."]}}